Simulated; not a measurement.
{"formula": "Mg3Cr3O8", "space_group": "R-3m", "property": "relaxed structure and formation energy", "method": {"name": "r²SCAN+U (U = 1 eV on Cr)", "program": "dft", "known_error": "On oxides and halides with a U in our tests, it missed measured formation enthalpies by 0.03 eV per atom and volumes by 1% on average. Its competing phases and elements may have used any of our builds. Put on one zero, their energies agreed within 0.13 meV per atom in nine of ten, but about one magnetic run in fifty ended in another state."}, "notes": ["A learned potential took the relaxation's first steps, and DFT finished it. No distortion of lower symmetry was looked for, except any that an order of spins or orbitals brings, so the crystal may be unstable against one.", "The hull is built from a list of measured and predicted phases of these elements, in the same method. Most of those were relaxed by a learned potential and then loosely by DFT, which in a few left the potential's cell as it was.", "The energies of the metals with a U, and of O₂, F₂ and Cl₂, each have a shift that is fitted to measured formation enthalpies.", "A label such as Mg1 counts that element's sites, in the structure's order.", "The formation energy is relative to hcp Mg, Cr's fitted energy and O₂'s fitted energy.", "Our list of phases has no other structure of this formula, so none was compared.", "r²SCAN+U can choose the wrong magnetic order, or give one to a crystal that really has none."], "caution": "Some of these results are doubtful; see the notes after them.", "values": {"formation_energy_eV_per_atom": -2.623, "energy_above_hull_meV_per_atom": 19, "band_gap_eV": 0.0, "states_at_fermi_level_per_eV_per_atom": 0.12, "unenhanced_sommerfeld_coefficient_mJ_per_K2_per_mol_of_atoms": 0.29, "density_g_per_cm3": 4.09, "volume_Å3_per_atom": 10.34, "magnetic_order": "ferromagnetic", "kind_of_order_is_decided_in_this_method": true, "net_moment_μB_per_formula_unit": 8.0, "dimensions_of_bonding": 3, "is_polar": false, "nearest_neighbours_Å": {"Cr–O": 1.96, "Mg–O": 1.96}, "neighbours": {"Mg1": "6 O at 2.05 Å [MgO₆ octahedron, angles 83 to 97°]", "Mg2": "4 O (3 at 1.96 and 1 at 1.99 Å) [MgO₄ tetrahedron]", "Cr": "6 O (4 at 1.96 and 2 at 2.01 Å) [CrO₆ octahedron, angles 84 to 96°]", "O1": "1 Mg at 1.99 Å and 3 Cr at 2.01 Å", "O2": "2 Cr at 1.96 Å and 2 Mg at 1.96 and 2.05 Å"}, "shortest_distances_of_other_pairs_Å": {"Mg–Cr": 2.94, "Cr–Cr": 2.95, "Mg–Mg": 3.47}, "lowest_mixture_of_other_formulas": [{"formula": "MgCr2O4", "space_group": "Fd-3m", "share_of_atoms": 0.667, "formation_energy_eV_per_atom": -2.621, "structure_is_from": "the Materials Project"}, {"formula": "MgO", "space_group": "Fm-3m", "share_of_atoms": 0.191, "formation_energy_eV_per_atom": -3.047, "structure_is_from": "the Materials Project"}, {"formula": "MgCrO4", "space_group": "Cmcm", "share_of_atoms": 0.143, "formation_energy_eV_per_atom": -2.205, "structure_is_from": "the Materials Project"}], "energy_above_that_mixture_meV_per_atom": 19}, "structure": {"cell": {"a": 5.9, "c": 14.407}, "sites": [["Mg", "3a", 0, 0, 0], ["Mg", "6c", 0, 0, 0.3789], ["Cr", "9d", 0.5, 0, 0.5], ["O", "6c", 0, 0, 0.2405], ["O", "18h", 0.1531, 0.8469, 0.0924]], "relaxed_in": "r²SCAN+U (U = 1 eV on Cr)", "before_relaxation": {"source": "a calculated one from the Alexandria database", "space_group": "R-3m", "cell": {"a": 5.994, "c": 14.596}, "sites": [["Mg", "3a", 0, 0, 0], ["Mg", "6c", 0, 0, 0.3788], ["Cr", "9d", 0.5, 0, 0.5], ["O", "6c", 0, 0, 0.2407], ["O", "18h", 0.1535, 0.8465, 0.0918]]}}, "notes_on_the_results": {"notes": ["The states at the Fermi level are averaged over about 0.1 eV. Its bands overlap so little that this average may be what gives it most of them, so they and the Sommerfeld coefficient are only rough.", "Through its 6 O, Mg1 shares edges with 6 Cr, and corners with 6 Mg (Mg–O–Mg 119°). Through its 4 O, Mg2 shares corners with 3 Mg (Mg–O–Mg 119°) and 9 Cr. Through its 6 O, Cr shares edges with 2 Mg and 4 Cr, and corners with 6 Mg.", "The relaxed crystal is itself among the listed phases, one from Alexandria.", "Occupations of the d shells' natural orbitals, out of 1 for each spin, with U = 1 eV on Cr: Cr, majority 0.98 × 2, 0.79, 0.36, 0.32 and minority 0.27, 0.26, 0.12, 0.10 × 2.", "The electrons with a U may settle in several states, and this is the lowest that a search found in this cell.", "Any gap is under 0.05 eV, as the valence and conduction bands touch or nearly do. They are at most 0.01 eV apart.", "The crystal comes out as a metal with its U, which suits insulators: a U favours moments, and an order of charges or orbitals that would open a gap can be missed."]}, "run_times": {"relaxation_and_ground_state": ["The learned potential PET-OMat, first guess at the structure, which DFT may not use (14 atoms): 11 s on 4 vCPUs (Intel Xeon).", "r²SCAN+U single point, 15 runs (14 atoms): from 8 s (50 k-points, spin-polarised, light settings) to 23 s (4×4×4 k-mesh, spin-polarised) on 4 vCPUs (AMD EPYC), summing to 3.2 min.", "r²SCAN+U single point, 10 runs (spin-polarised): from 9 s (28 atoms, 108 k-points, light settings) to 72 s (28 atoms, 392 k-points) on 16 vCPUs (AMD EPYC), summing to 3.9 min.", "r²SCAN+U search for the lowest filling of the orbitals, 2 runs (14 atoms, 16 k-points, spin-polarised, light settings): 7 to 29 s each on 4 vCPUs (AMD EPYC).", "r²SCAN+U relaxation, 2 runs (spin-polarised, 6 steps): 20 s (14 atoms, 7×7×7 k-mesh) and 27 s (28 atoms, 64 k-points) on 16 vCPUs (AMD EPYC).", "r²SCAN+U single point with band energies, 5 runs (14 atoms, 784 k-points, spin-polarised): from 12 s (bands at 15 k-points) to 47 s (bands at 508 k-points) on 16 vCPUs (AMD EPYC), summing to 1.8 min.", "Together these used 2.0 vCPU-hours."]}}